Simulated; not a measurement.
{"formula": "AgFe3(CO3)4", "space_group": "R32", "property": "Bader charges", "method": {"name": "r²SCAN+U (U = 2.5 eV on Fe), with Bader's analysis of the density", "program": "our DFT code", "known_error": "In our tests on over 100 crystals, our DFT code's and VASP's mean charges of an element differed by 0.01 e in the median, and by about 0.3 e at most, in perchlorates, where our DFT code's match a calculation with all the electrons."}, "notes": ["A Bader charge is not an oxidation state: in a salt it's usually smaller, and in an alloy it also counts how the atoms share the space.", "Our own script averages the atoms' charges, and gives any maximum of the density on a bond between two like atoms of a non-metal or metalloid to those atoms.", "Electrons between the atoms, as in an electride, count as an atom's unless the density has a maximum there.", "The remaining notes are on the crystal's structure and ground state.", "r²SCAN+U can choose the wrong magnetic order, or give one to a crystal that really has none."], "caution": "The crystal's structure or ground state is in some doubt; see the notes after the results.", "values": {"mean_charges_e": {"Ag": 0.77, "Fe": 1.75, "C": 2.39, "O": -1.3}, "mean_basin_volumes_Å3": {"Ag": 17.4, "Fe": 8.9, "C": 2.9, "O": 12.7}}, "structure": {"cell": {"a": 9.571, "c": 7.894}, "sites": [["Ag", "3a", 0, 0, 0], ["Fe", "9d", 0.5423, 0, 0], ["C", "3b", 0, 0, 0.5], ["C", "9e", 0.4565, 0, 0.5], ["O", "9e", 0.5925, 0, 0.5], ["O", "9e", 0.8659, 0, 0.5], ["O", "18f", 0.0071, 0.2075, 0.1913]], "relaxed_in": "r²SCAN+U (U = 2.5 eV on Fe)", "starting_structure": "a calculated one from the Alexandria database"}, "ground_state": {"method": "r²SCAN+U", "program": "our DFT code", "energy_above_hull_meV_per_atom": 28, "magnetic_order": "antiferromagnetic"}, "notes_on_the_results": {"notes": ["The remaining notes are on the crystal's structure and ground state.", "The ground state's Fermi level lies about 0.2 eV above a gap of about 0.6 eV, with 4 electrons between them for every 40 atoms, and less than 0.1 eV below a gap of about 2.1 eV, with 2 holes between them for every 40 atoms. A functional without exact exchange, or a high symmetry, can spread out a carrier that the real crystal traps.", "The crystal comes out as a metal with its U, which suits insulators: a U favours moments, and an order of charges or orbitals that would open a gap can be missed."]}, "run_times": {"this_property": ["Our DFT code, r²SCAN+U single point with Bader charges (40 atoms, 256 k-points, spin-polarised): 11 min on 16 vCPUs (AMD EPYC)."]}}